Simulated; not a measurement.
{"formula": "BAs", "space_group": "F-43m", "property": "the optical frequencies, with the atoms that move in each", "method": {"name": "lattice dynamics at Γ, starting from the crystal as relaxed in B3LYP", "program": "our DFT code", "run_in": "B3LYP", "as_run": ["Our DFT code calculated the vibrations at Γ by perturbation theory in B3LYP, for the relaxed crystal."], "in_general": "The harmonic frequencies at the zone centre of the primitive cell are calculated in the ground state's own method and magnetic order, for a metal or an insulator. They leave out the longitudinal shift, anharmonicity and the rest of the zone, so they can't show that a crystal is stable. Against 15 or more crystals' measurements, r²SCAN's and HSE06's highest frequency was typically 2 or 3% off, more if soft. Our DFT code gives the force constants, or VASP the forces on displaced atoms, from which our own scripts take them. The scripts impose the crystal's symmetry and the acoustic sum rule, and find the modes."}, "notes": ["Our DFT code calculated the vibrations at Γ by perturbation theory in B3LYP, for the relaxed crystal."], "structure": {"cell": {"a": 4.822}, "sites": [["B", "4a", 0, 0, 0], ["As", "4c", 0.25, 0.25, 0.25]], "relaxed_in": "B3LYP", "starting_structure": "a measured one from the Crystallography Open Database"}, "values": {"lowest_optical_vibration_at_Γ_in_cm⁻¹": 695, "highest_vibration_at_Γ_without_the_longitudinal_shift_in_cm⁻¹": 695}, "notes_on_the_results": {"notes": ["Optical vibrations at Γ in cm⁻¹: 695 (×3). Its kinetic energy is 87% B and 13% As. In a polar crystal these are the transverse frequencies.", "Each element's frequency in cm⁻¹, if one of its atoms moved in every primitive cell, all in step, with the other atoms held, as a root mean square over sites and directions: B 650 and As 247. That leaves out the forces between an atom and its own copies, the nearest 3.4 Å away, so an atom that moved alone could be far faster. The root mean square of all the frequencies at Γ, with the three acoustic ones as zero, is 492 cm⁻¹."]}, "run_times": {"this_calculation": ["Our DFT code, B3LYP DFPT Γ-point phonons with their ground state (2 atoms, 7×7×7 k-mesh): 15 s on 16 vCPUs (Intel Xeon)."]}}